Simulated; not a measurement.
{"fragment": "CHCH2CO", "formula": "C3H3O", "face": "Ir(100)", "about": "Part of a network of reactions for the thermal atomic layer deposition of Ir on itself. The slab was cut from the crystal at rev-vdW-DF2's lattice (a = 3.859 Å), and is 7.7 Å thick, with its lowest 60% of atoms held. In rev-vdW-DF2 its surface energy is 22% above that of the lowest face that was tried, (111). In rev-vdW-DF2's tests of this slab with Cl, CO and an adatom, a finer k-mesh than the energies' moved an energy of adsorption by up to 0.009 eV (0.5%), a wider cell (where the site was the same) by 0.02 eV (0.9%), and more held layers by 0.06 eV (3.3%), where the percentages are of those energies' mean size. This face is as it was cut. A real clean Ir(100) takes on a denser, nearly hexagonal top layer, which many adsorbates undo, and which wasn't calculated.", "method": "Plane-wave PAW DFT. rev-vdW-DF2 made the structures and vibrations, from starts that learned potentials proposed, and r²SCAN+rVV10, optB88-vdW and RPBE are single points on those structures. optB88-vdW is close kin to rev-vdW-DF2, so their agreement shows little, and RPBE has no dispersion, so it binds large fragments too weakly. A star marks what is adsorbed. Each fragment is alone in its cell on a clean face, where a film that grows is crowded and rough. Energies are electronic, with no zero-point energy unless they say so. The slab is Ir80, with its lowest 48 atoms held, in a cell of 1.19 nm² by 25 Å, with a dipole correction. Its k-mesh is 2×2 shifted for structures and 3×3 shifted for energies, which are extrapolated from a Gaussian smearing of 0.2 eV. Each energy had a search for lower electronic states. rev-vdW-DF2's also tested for a magnet, and the other methods have spin only where it found one. Free molecules and solids were relaxed in rev-vdW-DF2 too, in cells and meshes of their own, and each method has one cutoff for them and the slab. Atoms count as bonded within 1.22 times the sum of their covalent radii plus 0.1 Å, and hollows of different stacking aren't told apart. Wavenumbers are with the slab held still, so by the reduced mass the stretch of a bond to one of its atoms is too low, by up to about half where that atom is much the lighter.", "search": "The learned potential PET-MAD relaxed 112 starts, which were made by docking it at random sites. It then tried 64 changes to the lowest. Another learned potential relaxed 144 more starts. DFT relaxed 5 of the proposed structures.", "known_errors": ["Against 9 binding energies of H, O and small molecules on Ru, Rh and Ir, derived from measurements, the mean absolute error was 0.33 eV (29% of the mean size) in rev-vdW-DF2, 0.49 (43%) in r²SCAN+rVV10, 0.33 (29%) in optB88-vdW and 0.29 (25%) in RPBE. In rev-vdW-DF2, all of them were too strong. RPBE's error is mostly that of NH₃ and two alkanes, which it binds too weakly or not at all. In rev-vdW-DF2, 7 differences between them of over 0.2 eV (0.61 on average) were 25% off, and 100% had the right sign. So rev-vdW-DF2 missed our pass mark (0.2 eV and 25%, with differences under 50% off and 85% right in sign). Trends between faces are barely tested. No measured case had a halogen, a precursor or a large ligand, or was on Mo or a compound.", "A random 75 early fragments were searched again, about three times as hard and from another seed. In rev-vdW-DF2 that found a state over 0.1 eV lower (3% of a mean formation energy) in 6 of them, by at most 0.8 eV. The larger ones among them had had about 50 to 65 starts on PET-MAD, where later ones have 112."], "first_starts_that_became_something_else_on_PET-MAD": {"CCH2CO* + H*": 13, "CH2CO* + CH*": 2, "CCH2CHO*": 1, "CHCHCO* + H*": 1}, "formation_energy_eV": {"reaction": "3 CH4(g) + H2O(g) → CHCH2CO* + 5.5 H2(g)", "rev-vdW-DF2": 2.48, "r²SCAN+rVV10": 2.73, "optB88-vdW": 2.46, "RPBE": 3.74, "range": "1.28 eV, 45% of their mean size (0.27 eV without RPBE)", "signs": "agree"}, "in_rev-vdW-DF2": {"bonded": "C to 2 Ir; C to 1 Ir", "bonds_to_the_slab_Å": {"C1–Ir(s)": [2.07, 2.1], "C6–Ir(s)": [2.05]}, "own_bonds_Å": {"C1–H2": 1.1, "C1–C3": 1.51, "C3–H4": 1.11, "C3–H5": 1.11, "C3–C6": 1.53, "C6–O7": 1.21}, "bader_charge_e": -0.3, "bader_charges_e": {"C1": -0.26, "H2": 0.05, "C3": 0.04, "H4": 0.06, "H5": 0.06, "C6": 0.81, "O7": -1.05}, "work_function_eV": {"clean": 5.81, "with_it": 5.54}, "d_band_centre_of_the_bonded_atoms_when_clean_eV": -2.02, "largest_move_of_a_slab_atom_Å": 0.09, "wavenumbers_cm-1": "57 127 159 252 349 407 426 552 557 748 813 904 1025 1129 1161 1258 1353 1618 2890 2926 2951", "poses_and_their_eV_above_it_on_the_structures_mesh": [["C to 2 Ir; C to 1 Ir", 0.0], ["C to 2 Ir (×2); O to 1 Ir", 0.05], ["C to 2 Ir (×2)", 0.06], ["C to 2 Ir (×2); O to 2 Ir", 0.38]], "structure_Å": "C1 0.00 0.00 1.66; H2 -0.07 -0.94 2.23; C3 0.17 1.17 2.59; H4 0.97 0.94 3.32; H5 -0.74 1.36 3.19; C6 0.58 2.52 1.97; O7 0.65 3.53 2.64; Ir(s) 1.30 -0.14 0.05; Ir(s) -1.39 -0.10 0.09; Ir(s) 1.29 2.60 0.05"}, "run_times": ["a search for a fragment's poses with the learned potential PET-MAD (87 atoms): 1,173 s on 16 vCPUs (Intel Xeon).", "relaxations with a learned potential, and not DFT (87 atoms): 28 s on one shared H100.", "rev-vdW-DF2 relaxation of a slab, 6 runs (80 to 87 atoms): 58 to 455 s each on 16 vCPUs (AMD EPYC, Intel Xeon).", "rev-vdW-DF2 single point on a slab, with a search for lower electronic states, 4 runs (80 to 87 atoms): 29 to 641 s each on 16 vCPUs (AMD EPYC, Intel Xeon).", "r²SCAN+rVV10 single point on a slab, with a search for lower electronic states, 2 runs (80 to 87 atoms): 193 to 526 s each on 16 vCPUs (AMD EPYC, Intel Xeon).", "optB88-vdW single point on a slab, with a search for lower electronic states, 2 runs (80 to 87 atoms): 49 to 61 s each on 16 vCPUs (AMD EPYC).", "RPBE single point on a slab, with a search for lower electronic states, 2 runs (80 to 87 atoms): 56 to 90 s each on 16 vCPUs (AMD EPYC, Intel Xeon).", "rev-vdW-DF2 force constants of an adsorbate by finite differences in the DFT code, 2 runs (87 atoms): 384 to 1,448 s each on 16 vCPUs (AMD EPYC, Intel Xeon)."]}